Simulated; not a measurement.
{"formula": "Zr4Ti2Zn3C3", "space_group": "C2/c", "property": "Bader charges", "method": {"name": "r²SCAN, with Bader's analysis of the density", "program": "our DFT code", "known_error": "In our tests on over 100 crystals, our DFT code's and VASP's mean charges of an element differed by 0.01 e in the median, and by about 0.3 e at most, in perchlorates, where our DFT code's match a calculation with all the electrons."}, "notes": ["A Bader charge is not an oxidation state: in a salt it's usually smaller, and in an alloy it also counts how the atoms share the space.", "Our own script averages the atoms' charges, and gives any maximum of the density on a bond between two like atoms of a non-metal or metalloid to those atoms.", "Electrons between the atoms, as in an electride, count as an atom's unless the density has a maximum there."], "values": {"mean_charges_e": {"Zr": 1.63, "Ti": 1.5, "Zn": -1.02, "C": -2.14}, "mean_basin_volumes_Å3": {"Zr": 14.5, "Ti": 9.9, "Zn": 22.4, "C": 14.1}}, "structure": {"cell": {"a": 9.719, "b": 5.609, "c": 14.137, "beta": 103.49}, "sites": [["Zr", "8f", 0.1167, 0.079, 0.0969], ["Zr", "8f", 0.2147, 0.0854, 0.4029], ["Ti", "8f", 0.0599, 0.4146, 0.9244], ["Zn", "4e", 0, 0.848, 0.25], ["Zn", "8f", 0.1321, 0.4518, 0.2501], ["C", "4c", 0.25, 0.25, 0], ["C", "8f", 0.0815, 0.2556, 0.5]], "relaxed_in": "r²SCAN", "starting_structure": "a calculated one from the Open Quantum Materials Database"}, "ground_state": {"method": "r²SCAN", "program": "our DFT code", "energy_above_hull_meV_per_atom": 76, "magnetic_order": "none"}, "run_times": {"this_property": ["Our DFT code, r²SCAN single point with Bader charges (24 atoms, 243 k-points): 67 s on 16 vCPUs (Intel Xeon)."]}}